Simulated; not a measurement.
{"formula": "Ca2SnN", "space_group": "Cmcm", "property": "electric field gradients and quadrupole couplings", "method": {"name": "r²SCAN", "program": "dft", "known_error": "In our tests on 74 crystals, 83 quadrupole couplings of various elements lay typically 10% from the measured ones, and within 25% four times in five, though small ones can be far off."}, "notes": ["The gradients are for atoms at rest. Vzz is the tensor's principal value of largest size. A coupling is the size of eQVzz/h, for the isotope's tabulated quadrupole moment Q (Stone, IAEA, INDC(NDS)-0833, 2021). A site's number counts its element's sites in the structure's order.", "Spin–orbit coupling is left out, which can move the gradients at and beside Sn. In our tests it moved some heavy elements' by next to nothing, and Bi's in Bi₂Se₃ by over half."], "caution": "Some of these results are doubtful; see the notes after them.", "structure": {"cell": {"a": 3.556, "b": 19.898, "c": 4.902}, "sites": [["Ca", "4c", 0, 0.1196, 0.25], ["Ca", "4c", 0, 0.2815, 0.25], ["Sn", "4c", 0, 0.4574, 0.25], ["N", "4c", 0, 0.6985, 0.25]], "relaxed_in": "r²SCAN", "starting_structure": "a calculated one, made by putting other elements into a structure from the Materials Project or the Crystallography Open Database and relaxing it with the learned potential PET-OMat"}, "values": {"sites": {"Ca1": {"Vzz_1e21_V_per_m2": 4.88, "asymmetry": 0.62, "isotope": "43Ca", "quadrupole_coupling_size_MHz": 4.81, "highest_NQR_line_MHz": 0.99}, "Ca2": {"Vzz_1e21_V_per_m2": -4.53, "asymmetry": 0.12, "isotope": "43Ca", "quadrupole_coupling_size_MHz": 4.47, "highest_NQR_line_MHz": 0.956}, "Sn": {"Vzz_1e21_V_per_m2": -9.75, "asymmetry": 0.62}, "N": {"Vzz_1e21_V_per_m2": -0.98, "asymmetry": 0.07, "Vzz_axis": "along a", "isotope": "14N", "quadrupole_coupling_size_MHz": 0.486, "highest_NQR_line_MHz": 0.373}}}, "ground_state": {"method": "r²SCAN", "program": "dft", "energy_above_hull_meV_per_atom": 13, "magnetic_order": "none"}, "notes_on_the_results": {"notes": ["By Löwdin's projections, N's p orbital along the axis of Vzz holds 1.46 electrons, and the two across it 1.44 each on average. These counts move charge from anions to cations, so they compare only between sites with like neighbours, and to about 0.03 electron. In our tests an imbalance of under 0.2 electron followed the gradient poorly.", "At Ca1, Ca2 and Sn, a coarser mesh of k-points may change the gradient by up to a quarter, or by 0.04 × 10²¹ V/m² where it is small."]}, "run_times": {"this_property": ["r²SCAN single point with electric field gradients, 2 runs (8 atoms): 9 s (1,188 k-points) and 19 s (2,340 k-points) on 16 vCPUs (AMD EPYC).", "r²SCAN single point (8 atoms, 560 k-points): 25 s on 4 vCPUs (AMD EPYC).", "Together these used 9.1 vCPU-minutes."]}}